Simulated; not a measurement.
{"formula": "SrMoAsO6", "space_group": "P312", "property": "Bader charges", "method": {"name": "r²SCAN+U (U = 2.7 eV on Mo), with Bader's analysis of the density", "program": "our DFT code", "known_error": "In our tests on over 100 crystals, our DFT code's and VASP's mean charges of an element differed by 0.01 e in the median, and by about 0.3 e at most, in perchlorates, where our DFT code's match a calculation with all the electrons."}, "notes": ["A Bader charge is not an oxidation state: in a salt it's usually smaller, and in an alloy it also counts how the atoms share the space.", "Our own script averages the atoms' charges, and gives any maximum of the density on a bond between two like atoms of a non-metal or metalloid to those atoms.", "The remaining notes are on the crystal's structure and ground state.", "The gap in r²SCAN+U may be too narrow, but a U on Mo or W can also open a gap in a crystal that is really a metal.", "r²SCAN+U can choose the wrong magnetic order, or give one to a crystal that really has none.", "A U can give moments to a compound with one d electron that really has none, as it does the metal SrVO₃, and VO₂, whose ions really pair."], "structure": {"cell": {"a": 5.12, "c": 5.314}, "sites": [["Sr", "1a", 0, 0, 0], ["Mo", "1d", "1/3", "2/3", 0.5], ["As", "1f", "2/3", "1/3", 0.5], ["O", "6l", 0.4003, 0.0184, 0.3007]], "relaxed_in": "r²SCAN+U (U = 2.7 eV on Mo)", "starting_structure": "a calculated one from the Alexandria database"}, "values": {"mean_charges_e": {"Sr": 1.72, "Mo": 2.66, "As": 2.85, "O": -1.21}, "mean_basin_volumes_Å3": {"Sr": 17.8, "Mo": 9.6, "As": 5.9, "O": 14.5}}, "ground_state": {"method": "r²SCAN+U", "program": "our DFT code", "energy_above_hull_meV_per_atom": 72, "magnetic_order": "antiferromagnetic"}, "run_times": {"this_property": ["Our DFT code, r²SCAN+U single point with Bader charges (18 atoms, 256 k-points, spin-polarised): 47 s on 16 vCPUs (AMD EPYC)."]}}